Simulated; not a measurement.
{"fragment": "HCl", "formula": "HCl", "covered_by": "Cl*, 10 in the cell, or 8.1 a nm²", "face": "tetragonal MoSi₂(112)", "about": "Part of a network of reactions for the thermal atomic layer deposition of MoSi2 on itself. The slab was cut from the crystal at rev-vdW-DF2's lattice (a = 3.215, c = 7.867 Å), and is 8.3 Å thick, with its lowest 57% of atoms held and Si outermost. In rev-vdW-DF2 it had the lowest surface energy of 19 endings of 9 low-index faces that aren't polar, each in its smallest cell, at chemical potentials midway between those of the film's equilibria with its two neighbouring solids. In rev-vdW-DF2's tests of this slab with Cl, CO and an adatom, a finer k-mesh than the energies' moved an energy of adsorption by up to 0.02 eV (1.8%), a wider cell (where the site was the same) by 0.03 eV (2.3%), and more held layers by 0.09 eV (7.4%), where the percentages are of those energies' mean size. Its outer atoms shift off their symmetric places, in patterns that lie within 0.02 eV a cell of one another. The film is taken to be this form of the crystal, though it may grow in another, or be amorphous.", "method": "Plane-wave PAW DFT in our DFT code. rev-vdW-DF2 made the structures and vibrations, from starts that learned potentials proposed, and r²SCAN+rVV10, optB88-vdW and RPBE are single points on those structures. optB88-vdW is close kin to rev-vdW-DF2, so their agreement shows little. RPBE has no dispersion, so it binds large fragments too weakly, to the slab and to each other. A star marks what is adsorbed. Energies are electronic, with no zero-point energy unless they say so. PET-MAD ran with D3 dispersion. The slab is Mo24Si60, with its lowest 48 atoms held, in a cell of 1.24 nm² by 25 Å, with a dipole correction. Its k-mesh is 2×2 shifted for structures and 3×3 for energies, which are extrapolated from a Gaussian smearing of 0.2 eV. Each energy had a search for lower electronic states. rev-vdW-DF2's also tested for a magnet, and the other methods have spin only where it found one. In a bond or a structure the slab's atoms are marked (s) and the layer's (l), and z is from the slab's highest atom under the layer alone. Atoms count as bonded within 1.22 times the sum of their covalent radii plus 0.1 Å, and hollows of different stacking aren't told apart. Wavenumbers are with the slab held still, so by the reduced mass the stretch of a bond to one of its atoms is too low, by up to about half where that atom is much the lighter. The layer is held still too, so the stretch of a heavy atom's bond to one of its light atoms can be several times too low. The layer's copies are spectators, and whatever the equation names is added to them. Every structure has that same count, which stay whole on the slab but are arranged anew, and its energy is taken against the layer alone, as its own search arranged it, which needn't be the lowest way. What is added can squeeze the spectators into the rest of a small cell, which can cost more than on a wide face at this coverage. Only a metal atom that is added, bare or in a complex, may bond to spectators, and not if one of its ligands is their like. Any other bond to one counts as another species, and so as another step. Whether such a layer would form, or last at a process's temperature, isn't tested here.", "the_layer_alone_in_rev-vdW-DF2": {"copies_by_their_bonds": {"Cl to 1 Si": 7, "Cl to 1 Mo and 1 Si": 3}, "it_rebuilds_the_face": "It moves atoms of the slab by up to about 1.3 Å."}, "known_errors": ["Against 9 binding energies of H, O and small molecules on Ru, Rh and Ir, derived from measurements, the mean absolute error was 0.33 eV (29% of the mean size) in rev-vdW-DF2, 0.49 (43%) in r²SCAN+rVV10, 0.33 (29%) in optB88-vdW and 0.29 (25%) in RPBE. In rev-vdW-DF2, all of them were too strong. RPBE's error is mostly that of NH₃ and two alkanes, which it binds too weakly or not at all. In rev-vdW-DF2, 7 differences between them of over 0.2 eV (0.61 on average) were 25% off, and 100% had the right sign. So rev-vdW-DF2 missed our pass mark (0.2 eV and 25%, with differences under 50% off and 85% right in sign). Trends between faces are barely tested. No measured case had a halogen, a precursor or a large ligand, or was on Mo or a compound.", "That check is of clean faces. Among spectators only two values were checked, water's binding among O on Ru and CO's barrier to burning among O on Rh (with 0.44 of a layer, against the measured 0.5), and the mean absolute error was 0.18 eV (20% of the mean size) in rev-vdW-DF2, 0.33 (37%) in r²SCAN+rVV10, 0.18 (21%) in optB88-vdW and 0.27 (30%) in RPBE. These are too few for a pass.", "A lower arrangement may exist. A fragment that is no step's reactant has seldom had such a start.", "Of 161 random states and tops on covered faces, a search twice as long from another seed found one lower by over 0.1 eV for 29 (18%), by 1.12 eV at most, and only a higher one for 25. It found one for 1 of the 2 that had none.", "In 14 random cases with no spin in the narrower cells, VASP's r²SCAN+rVV10 gave the saddles' heights over their two ends within 0.008 eV of this program's on average (1.0% of their mean size), and 0.04 eV at worst."], "search": "The learned potential PET-MAD relaxed 124 starts, and then 64 changes to the lowest. Some were set aside, as a spectator rose out of contact with the slab (12 starts); one of the slab's atoms left its site (2 starts); it broke up (2 starts); it bonded to a spectator (1 start). Another learned potential relaxed the lowest again. DFT relaxed 3 of the proposed structures.", "reaction": "HCl(g) → HCl*", "its_energy_eV": {"covered": {"rev-vdW-DF2": -0.2, "r²SCAN+rVV10": -0.2, "optB88-vdW": -0.25, "RPBE": 0.09, "range": "0.34 eV, 184% of their mean size (0.05 eV without RPBE)", "signs": "differ, but only by RPBE's"}, "clean": {"rev-vdW-DF2": -0.27, "r²SCAN+rVV10": -0.29, "optB88-vdW": -0.3, "RPBE": 0.01}}, "rise_from_the_clean_face_eV": {"rev-vdW-DF2": 0.08, "r²SCAN+rVV10": 0.09, "optB88-vdW": 0.06, "RPBE": 0.08, "range": "0.03 eV, of values near zero (0.03 eV without RPBE)", "signs": "agree"}, "in_rev-vdW-DF2": {"bonded": "it lies clear of the slab", "bonded_on_the_clean_face": "no bond to the slab", "bonds_to_the_slab_Å": "none, and the nearest contact is 3.86 Å", "own_bonds_Å": {"Cl1–H2": 1.3}, "bader_charge_e": -0.01, "bader_charges_e": {"Cl1": -0.29, "H2": 0.28}, "work_function_eV": {"the_layer_alone": 5.91, "with_it": 6.08}, "wavenumbers_cm-1": "38 44 53 176 246 2757", "to_the_nearest_spectators_Å": ["H2–Cl(l) 2.50", "Cl1–Cl(l) 3.71", "Cl1–Cl(l) 3.76"], "structure_Å": "Cl1 0.00 0.00 3.27; H2 -1.09 0.14 2.58; Cl(l) -3.26 0.50 1.39; Cl(l) 0.72 -2.11 0.31; Cl(l) 0.00 3.26 1.41"}, "notes_on_the_results": {"doubts": ["HCl*, with the layer, moves an atom of the slab by about 1.78 Å, so it doesn't simply lie on the face as that was cut."]}, "run_times": ["a search for a fragment's layers with the learned potential PET-MAD (102 atoms): 1,778 s on 16 vCPUs (AMD EPYC).", "anneals by molecular dynamics, and relaxations with a learned potential, and not DFT (94 atoms): 93 s on one shared H100.", "relaxations with a learned potential, and not DFT, 2 runs (94 to 96 atoms): 1 to 2 s each on one shared H100.", "rev-vdW-DF2 relaxation of a slab in our DFT code, 8 runs (94 to 96 atoms): 45 to 213 s each on 16 vCPUs (AMD EPYC, Intel Xeon).", "rev-vdW-DF2 single point on a slab in our DFT code, with a search for lower electronic states, 5 runs (94 to 96 atoms): 28 to 458 s each on 16 vCPUs (AMD EPYC, Intel Xeon).", "a search for a fragment's poses with the learned potential PET-MAD (86 atoms): 168 s on 16 vCPUs (AMD EPYC).", "a search for a fragment's poses among spectators with the learned potential PET-MAD (96 atoms): 889 s on 16 vCPUs (Intel Xeon).", "r²SCAN+rVV10 single point on a slab in our DFT code, with a search for lower electronic states, 3 runs (94 to 96 atoms): 91 to 245 s each on 16 vCPUs (AMD EPYC, Intel Xeon).", "optB88-vdW single point on a slab in our DFT code, with a search for lower electronic states, 3 runs (94 to 96 atoms): 32 to 81 s each on 16 vCPUs (AMD EPYC, Intel Xeon).", "RPBE single point on a slab in our DFT code, with a search for lower electronic states, 3 runs (94 to 96 atoms): 29 to 51 s each on 16 vCPUs (AMD EPYC).", "rev-vdW-DF2 force constants of an adsorbate by finite differences in our DFT code (96 atoms): 289 s on 16 vCPUs (Intel Xeon)."]}